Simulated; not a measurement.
{"fragment": "OH", "formula": "HO", "face": "Pt(111)", "about": "Part of a network of reactions for the thermal atomic layer deposition of Pt on itself. The slab was cut from the crystal at rev-vdW-DF2's lattice (a = 3.954 Å), and is 6.8 Å thick, with its lowest 50% of atoms held. In rev-vdW-DF2's tests of this slab with Cl, CO and an adatom, a finer k-mesh than the energies' moved an energy of adsorption by up to 0.02 eV (1.5%), a wider cell (where the site was the same) by 0.03 eV (1.7%), and more held layers by 0.04 eV (2.7%), where the percentages are of those energies' mean size.", "method": "Plane-wave PAW DFT. rev-vdW-DF2 made the structures and vibrations, from starts that learned potentials proposed, and r²SCAN+rVV10, optB88-vdW and RPBE are single points on those structures. optB88-vdW is close kin to rev-vdW-DF2, so their agreement shows little, and RPBE has no dispersion, so it binds large fragments too weakly. A star marks what is adsorbed. Each fragment is alone in its cell on a clean face, where a film that grows is crowded and rough. Energies are electronic, with no zero-point energy unless they say so. The slab is Pt76, with its lowest 38 atoms held, in a cell of 1.29 nm² by 22.5 Å, with a dipole correction. Its k-mesh is 2×2 shifted for structures and 3×3 shifted for energies, which are extrapolated from a Gaussian smearing of 0.2 eV. Each energy had a search for lower electronic states. rev-vdW-DF2's also tested for a magnet, and the other methods have spin only where it found one. Free molecules and solids were relaxed in rev-vdW-DF2 too, in cells and meshes of their own, and each method has one cutoff for them and the slab. Atoms count as bonded within 1.22 times the sum of their covalent radii plus 0.1 Å, and hollows of different stacking aren't told apart. Wavenumbers are with the slab held still, so by the reduced mass the stretch of a bond to one of its atoms is too low, by up to about half where that atom is much the lighter.", "search": "The learned potential PET-MAD relaxed 32 starts, which were made by docking it at random sites. It then tried 16 changes to the lowest. Another learned potential relaxed 48 more starts. DFT relaxed 4 of the proposed structures.", "known_errors": ["Against 9 binding energies of H, O and small molecules on Ru, Rh and Ir, derived from measurements, the mean absolute error was 0.33 eV (29% of the mean size) in rev-vdW-DF2, 0.49 (43%) in r²SCAN+rVV10, 0.33 (29%) in optB88-vdW and 0.29 (25%) in RPBE. In rev-vdW-DF2, all of them were too strong. RPBE's error is mostly that of NH₃ and two alkanes, which it binds too weakly or not at all. In rev-vdW-DF2, 7 differences between them of over 0.2 eV (0.61 on average) were 25% off, and 100% had the right sign. So rev-vdW-DF2 missed our pass mark (0.2 eV and 25%, with differences under 50% off and 85% right in sign). Trends between faces are barely tested. No measured case had a halogen, a precursor or a large ligand, or was on Mo or a compound.", "A random 75 early fragments were searched again, about three times as hard and from another seed. In rev-vdW-DF2 that found a state over 0.1 eV lower (3% of a mean formation energy) in 6 of them, by at most 0.8 eV. The larger ones among them had had about 50 to 65 starts on PET-MAD, where later ones have 112."], "formation_energy_eV": {"reaction": "H2O(g) → OH* + 0.5 H2(g)", "rev-vdW-DF2": 0.65, "r²SCAN+rVV10": 0.51, "optB88-vdW": 0.63, "RPBE": 1.13, "range": "0.62 eV, 85% of their mean size (0.14 eV without RPBE)", "signs": "agree"}, "in_rev-vdW-DF2": {"bonded": "O to 2 Pt", "bonds_to_the_slab_Å": {"O1–Pt(s)": [2.15, 2.15]}, "own_bonds_Å": {"O1–H2": 0.98}, "bader_charge_e": -0.34, "bader_charges_e": {"O1": -0.89, "H2": 0.55}, "work_function_eV": {"clean": 5.95, "with_it": 5.81}, "d_band_centre_of_the_bonded_atoms_when_clean_eV": -2.18, "largest_move_of_a_slab_atom_Å": 0.14, "wavenumbers_cm-1": "181 218 377 698 751 3514", "poses_and_their_eV_above_it_on_the_structures_mesh": [["O to 2 Pt", 0.0], ["O to 1 Pt", 0.07], ["O to 3 Pt", 0.09]], "structure_Å": "O1 0.00 0.00 1.65; H2 -0.36 -0.84 2.00; Pt(s) 1.36 -0.47 0.06; Pt(s) -1.28 0.67 0.06"}, "run_times": ["a search for a fragment's poses with the learned potential PET-MAD (78 atoms): 110 s on 16 vCPUs (Intel Xeon).", "relaxations with a learned potential, and not DFT (78 atoms): 4 s on one shared H100.", "rev-vdW-DF2 relaxation of a slab, 5 runs (76 to 78 atoms): 71 to 151 s each on 16 vCPUs (AMD EPYC, Intel Xeon).", "rev-vdW-DF2 single point on a slab, with a search for lower electronic states, 4 runs (76 to 78 atoms): 46 to 700 s each on 16 vCPUs (AMD EPYC, Intel Xeon).", "r²SCAN+rVV10 single point on a slab, with a search for lower electronic states, 2 runs (76 to 78 atoms): 208 to 590 s each on 16 vCPUs (AMD EPYC, Intel Xeon).", "optB88-vdW single point on a slab, with a search for lower electronic states, 2 runs (76 to 78 atoms): 71 to 75 s each on 16 vCPUs (AMD EPYC).", "RPBE single point on a slab, with a search for lower electronic states, 2 runs (76 to 78 atoms): 78 to 90 s each on 16 vCPUs (AMD EPYC, Intel Xeon).", "rev-vdW-DF2 force constants of an adsorbate by finite differences in the DFT code (78 atoms): 298 s on 16 vCPUs (Intel Xeon)."]}